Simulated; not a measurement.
{"formula": "RhPt3Sn2", "space_group": "Pmc2_1", "property": "Mössbauer parameters", "of": {"nucleus": "119Sn"}, "method": {"name": "r²SCAN", "program": "dft", "known_error": "In our tests its isomer shifts missed 27 measured ones by 0.12 mm/s on average, and its splittings were typically a quarter off, and too large for tin(II)."}, "notes": ["The parameters are for atoms at rest. Velocities are for the γ ray of 23.87 keV. The splitting has the sign of eQVzz, for the excited level's tabulated quadrupole moment Q of −132 mb (Stone, IAEA, INDC(NDS)-0833, 2021). A site's number counts its element's sites in the structure's order.", "The isomer shift is against CaSnO₃ or SnO₂, from the density at the nucleus by a straight line that is fitted to the measured shifts of 27 sites. How well it ranks similar crystals hasn't been tested.", "Spin–orbit coupling is left out, which can move the gradients at and beside Pt and Sn. In our tests it moved some heavy elements' by next to nothing, and Bi's in Bi₂Se₃ by over half.", "Where the asymmetry is near 1, the signs and Vzz's axis say little."], "values": {"sites": {"Sn1": {"isomer_shift_mm_per_s": 1.35, "quadrupole_splitting_mm_per_s": 0.88, "Vzz_1e21_V_per_m2": -10.2, "asymmetry": 0.52, "Vzz_axis": "at 33° to its shortest bond (to Rh)"}, "Sn2": {"isomer_shift_mm_per_s": 1.37, "quadrupole_splitting_mm_per_s": -0.75, "Vzz_1e21_V_per_m2": 8.03, "asymmetry": 0.9, "Vzz_axis": "at 34° to its shortest bond (to Pt)"}}, "mean_isomer_shift_mm_per_s": 1.36}, "structure": {"cell": {"a": 4.004, "b": 8.431, "c": 6.004}, "sites": [["Rh", "2a", 0, 0.0387, 0], ["Pt", "2a", 0, 0.3335, 0.4525], ["Pt", "2b", 0.5, 0.171, 0.709], ["Pt", "2b", 0.5, 0.4573, 0.1679], ["Sn", "2a", 0, 0.3447, 0.8997], ["Sn", "2b", 0.5, 0.1424, 0.2673]], "relaxed_in": "r²SCAN", "starting_structure": "a calculated one from the Alexandria database"}, "ground_state": {"method": "r²SCAN", "program": "dft", "energy_above_hull_meV_per_atom": 77, "magnetic_order": "none"}, "notes_on_the_results": {"notes": ["By Löwdin's projections, Sn1's valence shell holds 1.36 s and 2.69 p electrons, of which the p orbital along the axis of Vzz holds 0.97 electrons, and the two across it 0.86 each on average; Sn2's valence shell holds 1.35 s and 2.65 p electrons, of which the p orbital along the axis of Vzz holds 0.82 electrons, and the two across it 0.92 each on average. These counts move charge from anions to cations, so they compare only between sites with like neighbours, and to about 0.03 electron. In our tests an imbalance of under 0.2 electron followed the gradient poorly. In a few test crystals an s electron was worth about +3.6 mm/s of shift, and a p electron −0.4."]}, "run_times": {"this_property": ["r²SCAN single point with electric field gradients (12 atoms, 936 k-points): 42 s on 16 vCPUs (Intel Xeon).", "r²SCAN single point with electric field gradients (12 atoms, 420 k-points): 97 s on 4 vCPUs (Intel Xeon).", "r²SCAN single point (12 atoms, 420 k-points): 2.2 min on 4 vCPUs (Intel Xeon).", "Together these used 26 vCPU-minutes."]}}